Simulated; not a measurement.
{"formula": "Mo3Pd2N", "space_group": "P4_132", "property": "phonon-limited electrical resistivity", "method": {"name": "Harmonic phonons and their coupling to the electrons by linear response in r²SCAN, without spin–orbit coupling, and then the Boltzmann equation, whose result our own script scales to the converged plasma energy", "program": "dft", "known_error": "In our tests it gave 0.35 to 1.6 times the measured resistivities of 37 compounds, and typically 0.85 times."}, "notes": ["The mesh of phonons stands for a supercell 12 Å wide. The electrons' smearing of 0.4 eV, with which the phonons were calculated, can hide a weak charge-density wave. For the sums over the Fermi surface, the phonons and their coupling were interpolated onto a much denser mesh.", "The wire is a square one along an edge of the cubic cell, whose walls scatter every electron diffusely. Wires in other directions may differ: in our two tests on cubic metals, they gave up to 7% more in NiAl, and about twice as much in ReO₃.", "In our tests on 20 superconductors, λ in r²SCAN was typically 1.5 times the value inferred from experiment."], "caution": "Some of these results are doubtful; see the notes after them.", "values": {"resistivity_300K_microohm_cm": 110, "resistivity_rise_300K_percent_per_K": 0.39, "resistivity_77K_microohm_cm": 14, "resistivity_of_8nm_wire_along_best_of_three_axes_300K_microohm_cm": 200, "current_weighted_mean_free_path_300K_nm": 5.9, "drude_lifetime_300K_fs": 20, "electronic_thermal_conductivity_by_wiedemann_franz_300K_W_per_m_K": 6.7, "plasma_energy_eV": 1.5, "root_mean_square_fermi_speed_1e6_m_per_s": 0.21, "states_of_both_spins_at_fermi_level_per_eV_per_atom": 0.25, "electron_phonon_coupling_lambda": 0.26, "transport_electron_phonon_coupling": 0.25, "phonon_energy_below_which_half_of_the_transport_coupling_lies_meV": 21, "phonon_energy_below_which_half_of_the_resistivity_at_77K_lies_meV": 19}, "structure": {"cell": {"a": 6.823}, "sites": [["Mo", "12d", 0.125, 0.2019, 0.4519], ["Pd", "8c", 0.0601, 0.0601, 0.0601], ["N", "4a", 0.375, 0.375, 0.375]], "relaxed_in": "r²SCAN", "starting_structure": "a measured one from the Crystallography Open Database"}, "ground_state": {"method": "r²SCAN", "program": "dft", "energy_above_hull_meV_per_atom": 0, "magnetic_order": "none"}, "notes_on_the_results": {"notes": ["The density of states is averaged over much less than 0.1 eV, and a mean over that range differs from it.", "In μΩ cm, the resistivity is 1207 times the transport coupling, λ_tr, over the square of the plasma energy in eV, times 0.92 for how fully 300 K excites the phonons, and times 0.90 for the rest: the current favours the states that scatter least, and the bands change within kT of the Fermi level. The rise with temperature and the value at 77 K are by Ziman's formula, which at 77 K lay 10 to 80% above the full Boltzmann equation in our tests.", "The mean free path isn't scaled to the converged plasma energy, and its convergence with the mesh for the Fermi surface wasn't checked. With an eighth of the points on the mesh for the Fermi surface, the resistivity comes out within 1%, and the wire's differs by under 1%. The density of states on the mesh for the Fermi surface is 8% above the converged one, so λ is probably about as much too high. The figure that is given for the states at the Fermi level is the converged one, and not the mesh's. There were 2 runs, in which the phonons' mesh, the k-points and the Fermi surface's mesh stood for supercells of the following widths. At 12, 35 and 95 Å, the Fermi surface wasn't well resolved, and λ was 0.26. The run at 12, 35 and 142 Å gave this result. The phonons' own mesh wasn't refined. At q = (0.5, 0, 0) and q = (0.5, 0.5, 0.5) in the reciprocal axes of the cell that is given, where a distortion would double the primitive cell, the phonons are merely interpolated, so an instability there could be missed."]}, "run_times": {"this_property": ["r²SCAN single point, 2 runs (24 atoms): 14 s (32 k-points) and 41 s (250 k-points) on 4 vCPUs (AMD EPYC).", "r²SCAN relaxation (24 atoms, 128 k-points, 3 steps): 12 s on 16 vCPUs (AMD EPYC).", "r²SCAN DFPT electron–phonon coupling with its ground state, Boltzmann resistivity and Eliashberg equations, 2 runs (24 atoms, 108 k-points, 4-point q-mesh): 74 min (2,048-point fine k- and q-mesh) and 77 min (6,912-point fine k- and q-mesh) on 60 vCPUs (Intel Xeon).", "Together these used 151 vCPU-hours."]}}